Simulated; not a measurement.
{"material": "amorphous SiO₂/largely crystalline HfO₂ with an oxide layer of 75% V and 25% Dy", "family": "dipole layers between amorphous silica and largely crystalline hafnia", "design": {"dopant": "V", "codopant": "Dy", "share": 25}, "added_cations_1e14_per_cm2": {"Dy": 1.81, "V": 5.44}, "method": "Learned potentials made this structure. NEP89 quenched the two films, and PET-MAD relaxed them, and then, with every mass set to 25 u, melted the middle of the stack at 5000 K, held it at 3200 K for 4.5 ps, cooled it to 1400 K in 9 ps and then to 100 K, and relaxed it. r²SCAN in our DFT code at 500 eV (PAW, Γ point, dipole correction) then relaxed it for up to 12 steps, towards 0.12 eV/Å. Atoms tagged 0 stayed where the potentials put them, and those tagged 2 moved as one body. The undoped stacks' and crystalline oxides' values were calculated beforehand in our DFT code, with the same PAW files. A threshold shift is the vacuum step of a blank, which is the same stack with a layer of HfO₂, less this stack's. The learned potential is poor for open 4f shells, so it melted Y in place of Dy, and only the DFT relaxation tells the two apart. There Dy is trivalent, with its 4f electrons held in the core, so their levels are left out of the gap.", "check_against_measurements": "This method missed its check: for six elements, differences between mean shifts were 0.32 V off, where 0.25 was allowed and predicting no change gives 0.44. That supports a large change's direction, and not its size. The other quantities are unchecked. Measured with Dy alone, in other stacks: about −0.25 V from a 1 nm cap, of which an unknown share reached the interface (Van Elshocht et al., Journal of Vacuum Science and Technology B 27, 209, 2009). No measured shift was compared for V.", "limits": "There is no silicon channel, gate metal or fixed charge, and the layer was put at the interface by hand. The potentials have no explicit long-range electrostatics. PET-MAD's energies favour large dipoles more than r²SCAN's do, so it probably exaggerates differences between layers. The slab's free faces can set its gap. The melt's height is fixed by an assumed volume for each oxide, which the added thickness mostly repeats.", "note": "This is one small glass. Its step scatters from glass to glass by 0.6 to 1.2 V, depending on the layer, so only the mean of many is a prediction. A state's shares are as our DFT code divides it among the atoms, and another division would give other shares.", "caution": "Some of these results are doubtful; see the notes after them.", "zero_of_the_shifts": "The blank only adds HfO₂ to HfO₂, which should shift nothing, yet its vacuum step lies 0.26 ± 0.05 V from that of the stack with no layer, for an unknown cause. So the zero of these shifts is unsure by about that much, and those from the blank were mostly more negative than the measured ones. This layer's mean shift is negative from the blank and positive from the stack with no layer, so the calculation doesn't show which way it moves a threshold.", "threshold_shift_of_all_cells_V": {"mean": -0.246, "standard_error": 0.07, "cells": 124, "mean_from_the_stack_with_no_layer": 0.017}, "r2SCAN": {"vacuum_step_hafnia_less_silica_eV": -1.469, "slab_gap_eV": 1.88, "highest_filled_state_shares": {"Si": 0.0, "O": 0.95, "Hf": 0.05, "V": 0.0, "Dy": 0.0}, "lowest_empty_state_shares": {"Si": 0.0, "O": 0.27, "Hf": 0.01, "V": 0.72, "Dy": 0.0}, "threshold_shift_V": -0.011, "largest_force_left_eV_per_angstrom": 0.11, "dopants": {"Dy": {"effective_coordination_number": 5.33, "oxygen_bond_angstrom": 2.227, "share_of_its_oxygens_on_Si": 0.18, "share_of_its_oxygens_on_Hf": 0.64}, "V": {"effective_coordination_number": 3.68, "oxygen_bond_angstrom": 1.701, "share_of_its_oxygens_on_Si": 0.1, "share_of_its_oxygens_on_Hf": 0.6}}, "Si_O_Si_bridges": 46, "oxygens_on_one_Si": 4, "O_O_bonds": 0}, "structure_from_the_learned_potentials": {"cell_angstrom": [10.5, 10.5, 30.0], "elements": "Si O Si O O O O O O Si O O Si O O O Si O O O Si O O O Si O O O O O Si O Si Si Si Si Si Si O O O O O Si Si O O O Si O O Si O Si Si O O Si O Si O O O O Si O O O O O Si O O Hf O O O O O O O O Hf Hf O Hf O O Hf O O O O O O O O O Hf Hf Hf Hf Hf Hf Hf O Hf O O O O O Hf Hf Hf Hf O O O Hf O O O Hf O O O Hf O O O O O Hf Hf O O O O Hf O Hf O O O O O O V O O V V O O V V O Dy O O O Dy O O O V O O O", "tags": "00101001100001000111111100000101000011100011011011010110011001000110111021122122111211212121211222121211122111121121221122221122221212211212122111111111111111111111111111", "positions_angstrom": [[4.132, 8.754, 6.014], [2.688, 8.373, 5.312], [8.883, 10.269, 12.666], [7.721, 10.191, 6.375], [8.415, 8.713, 12.519], [3.812, 10.216, 6.621], [1.936, 1.716, 6.132], [3.754, 3.031, 10.198], [2.049, 5.262, 17.244], [5.612, 3.394, 6.725], [0.353, 2.418, 8.222], [10.269, 0.332, 6.728], [8.254, 7.881, 8.549], [9.416, 3.0, 10.388], [8.756, 3.938, 7.984], [3.432, 5.638, 8.432], [9.342, 2.672, 8.815], [1.474, 1.556, 10.575], [3.532, 9.012, 12.515], [6.142, 2.167, 10.701], [3.298, 7.676, 11.682], [5.708, 4.734, 10.714], [8.9, 4.224, 12.7], [1.242, 6.258, 9.79], [0.407, 1.832, 6.683], [3.043, 1.366, 8.401], [9.001, 9.326, 8.532], [4.945, 4.82, 6.302], [0.233, 7.231, 5.633], [7.763, 0.62, 11.883], [9.237, 6.753, 6.072], [3.268, 7.886, 10.067], [8.638, 3.799, 6.357], [2.546, 6.866, 9.057], [3.883, 5.871, 6.877], [1.753, 7.31, 6.159], [0.801, 6.127, 11.331], [6.429, 1.516, 12.182], [3.738, 0.369, 10.639], [9.83, 2.774, 5.856], [2.514, 5.866, 5.982], [5.71, 3.415, 8.33], [0.167, 2.312, 12.691], [1.0, 1.091, 12.068], [7.04, 8.724, 6.156], [6.628, 2.564, 13.347], [10.412, 10.365, 12.066], [8.46, 1.379, 8.337], [5.339, 3.341, 9.935], [8.892, 0.399, 14.191], [4.424, 7.41, 6.902], [8.373, 7.362, 11.627], [5.634, 8.903, 5.351], [5.757, 5.711, 11.986], [10.016, 3.535, 11.831], [9.16, 6.843, 7.695], [8.917, 5.226, 5.644], [2.972, 1.621, 9.955], [7.944, 7.518, 10.069], [3.354, 1.25, 6.833], [6.888, 8.104, 7.677], [9.858, 6.758, 11.653], [7.098, 3.296, 6.06], [4.581, 2.198, 6.321], [8.854, 0.055, 7.487], [2.39, 0.77, 12.869], [5.18, 0.577, 12.723], [1.863, 7.658, 7.779], [7.199, 6.389, 12.198], [8.145, 9.855, 19.002], [3.741, 0.082, 12.229], [8.114, 7.74, 5.409], [9.184, 1.375, 24.634], [6.882, 1.086, 18.951], [7.549, 3.053, 19.022], [6.375, 1.373, 24.684], [9.185, 4.878, 24.632], [5.583, 9.942, 18.95], [1.445, 3.124, 22.873], [3.94, 8.374, 24.635], [2.696, 10.154, 19.031], [10.426, 3.775, 18.252], [1.679, 8.327, 19.378], [10.479, 10.122, 24.261], [7.413, 7.997, 17.074], [3.93, 3.07, 20.554], [3.935, 1.38, 24.63], [5.337, 4.746, 20.736], [7.813, 1.375, 23.161], [2.944, 1.31, 21.101], [3.976, 6.623, 22.675], [2.018, 7.856, 16.956], [9.191, 8.376, 24.635], [5.309, 1.557, 20.226], [8.729, 3.054, 15.934], [3.932, 4.878, 24.636], [6.374, 4.873, 24.685], [3.97, 3.131, 22.675], [6.745, 4.902, 19.303], [5.229, 6.624, 24.261], [6.747, 8.335, 19.443], [2.564, 4.876, 23.159], [9.529, 6.633, 20.625], [9.534, 7.928, 17.587], [4.281, 6.582, 20.614], [6.695, 3.125, 22.872], [10.482, 6.624, 24.257], [0.696, 3.909, 15.51], [0.092, 1.212, 19.995], [8.063, 1.164, 20.875], [8.034, 5.021, 20.906], [9.221, 3.123, 22.678], [1.555, 4.955, 19.278], [1.5, 1.197, 18.563], [7.812, 4.875, 23.161], [4.196, 10.19, 20.531], [9.224, 10.123, 22.677], [1.126, 4.875, 24.682], [6.926, 5.15, 17.144], [9.471, 10.054, 20.51], [1.125, 1.373, 24.688], [6.382, 8.376, 24.687], [6.699, 10.124, 22.869], [5.225, 3.125, 24.259], [2.874, 8.47, 21.026], [5.346, 8.377, 20.904], [6.7, 6.626, 22.874], [5.232, 10.123, 24.259], [1.448, 10.125, 22.873], [3.975, 10.121, 22.678], [2.831, 6.634, 19.249], [9.225, 6.626, 22.675], [2.823, 4.867, 21.007], [2.568, 8.376, 23.161], [2.561, 1.375, 23.162], [10.332, 6.645, 16.21], [0.134, 4.931, 20.687], [1.451, 6.626, 22.867], [0.192, 8.378, 20.863], [10.475, 3.123, 24.261], [8.079, 8.344, 21.054], [7.817, 8.375, 23.162], [1.132, 8.373, 24.684], [5.646, 6.659, 19.03], [2.182, 2.986, 19.346], [4.59, 6.782, 11.94], [0.204, 1.366, 16.805], [7.94, 0.683, 16.871], [4.27, 5.401, 14.822], [9.69, 9.359, 16.115], [0.14, 9.443, 18.547], [10.274, 3.182, 16.592], [1.569, 6.462, 16.203], [1.94, 6.939, 12.172], [8.304, 6.816, 19.0], [6.756, 6.598, 16.295], [4.409, 2.811, 17.142], [5.398, 5.021, 13.468], [9.345, 3.086, 20.389], [0.766, 4.555, 11.621], [5.686, 1.777, 17.25], [4.385, 3.94, 15.685], [7.651, 4.074, 14.31], [4.619, 3.762, 18.551], [2.689, 5.994, 14.704], [0.305, 6.78, 18.872], [9.241, 0.443, 15.931], [3.003, 1.898, 17.187], [5.02, 6.636, 15.738], [7.607, 6.327, 14.931]]}, "structure_after_r2SCAN": {"cell_angstrom": [10.5, 10.5, 30.0], "elements": "Si O Si O O O O O O Si O O Si O O O Si O O O Si O O O Si O O O O O Si O Si Si Si Si Si Si O O O O O Si Si O O O Si O O Si O Si Si O O Si O Si O O O O Si O O O O O Si O O Hf O O O O O O O O Hf Hf O Hf O O Hf O O O O O O O O O Hf Hf Hf Hf Hf Hf Hf O Hf O O O O O Hf Hf Hf Hf O O O Hf O O O Hf O O O Hf O O O O O Hf Hf O O O O Hf O Hf O O O O O O V O O V V O O V V O Dy O O O Dy O O O V O O O", "tags": "00101001100001000111111100000101000011100011011011010110011001000110111021122122111211212121211222121211122111121121221122221122221212211212122111111111111111111111111111", "positions_angstrom": [[4.132, 8.754, 6.014], [2.688, 8.373, 5.312], [9.073, 10.036, 12.608], [7.721, 10.191, 6.375], [8.55, 8.519, 12.485], [3.812, 10.216, 6.621], [1.936, 1.716, 6.132], [3.9, 2.868, 10.284], [2.484, 4.47, 17.105], [5.612, 3.394, 6.725], [0.353, 2.418, 8.222], [10.269, 0.332, 6.728], [8.254, 7.881, 8.549], [9.42, 2.957, 10.398], [8.756, 3.938, 7.984], [3.432, 5.638, 8.432], [9.342, 2.672, 8.815], [1.563, 1.49, 10.562], [3.654, 8.842, 12.519], [6.313, 2.035, 10.681], [3.362, 7.49, 11.719], [5.846, 4.597, 10.696], [9.022, 4.065, 12.802], [1.268, 6.203, 9.786], [0.407, 1.832, 6.683], [3.043, 1.366, 8.401], [9.001, 9.326, 8.532], [4.945, 4.82, 6.302], [0.233, 7.231, 5.633], [7.941, 0.44, 11.907], [9.237, 6.753, 6.072], [3.32, 7.788, 10.118], [8.638, 3.799, 6.357], [2.546, 6.866, 9.057], [3.883, 5.871, 6.877], [1.753, 7.31, 6.159], [0.857, 5.979, 11.32], [6.582, 1.319, 12.142], [3.777, 0.193, 10.575], [9.83, 2.774, 5.856], [2.514, 5.866, 5.982], [5.71, 3.415, 8.33], [0.211, 2.126, 12.649], [1.101, 0.947, 12.02], [7.04, 8.724, 6.156], [6.798, 2.273, 13.383], [10.567, 10.179, 11.945], [8.46, 1.379, 8.337], [5.461, 3.21, 9.942], [9.244, -0.056, 14.194], [4.424, 7.41, 6.902], [8.428, 7.192, 11.584], [5.634, 8.903, 5.351], [5.846, 5.53, 11.993], [10.084, 3.405, 11.84], [9.16, 6.843, 7.695], [8.917, 5.226, 5.644], [3.061, 1.513, 9.962], [7.969, 7.454, 10.053], [3.354, 1.25, 6.833], [6.888, 8.104, 7.677], [9.88, 6.532, 11.591], [7.098, 3.296, 6.06], [4.581, 2.198, 6.321], [8.854, 0.055, 7.487], [2.497, 0.618, 12.816], [5.3, 0.388, 12.606], [1.863, 7.658, 7.779], [7.235, 6.289, 12.186], [8.587, 9.043, 18.915], [3.836, -0.096, 12.167], [8.114, 7.74, 5.409], [9.708, 0.508, 24.498], [7.356, 0.263, 18.837], [8.042, 2.231, 18.888], [6.899, 0.506, 24.548], [9.708, 4.01, 24.496], [6.042, 9.113, 18.836], [1.969, 2.257, 22.737], [4.464, 7.506, 24.499], [3.14, 9.301, 18.885], [10.969, 2.882, 18.143], [2.129, 7.474, 19.227], [11.003, 9.255, 24.125], [7.783, 7.258, 17.075], [4.441, 2.223, 20.426], [4.459, 0.513, 24.494], [5.858, 3.898, 20.569], [8.336, 0.507, 23.025], [3.435, 0.448, 20.958], [4.5, 5.756, 22.539], [2.247, 7.07, 16.833], [9.714, 7.509, 24.499], [5.795, 0.726, 20.101], [9.264, 2.343, 15.827], [4.456, 4.01, 24.5], [6.898, 4.006, 24.55], [4.494, 2.264, 22.539], [7.271, 4.081, 19.16], [5.753, 5.757, 24.125], [7.224, 7.508, 19.324], [3.087, 4.008, 23.023], [10.023, 5.77, 20.489], [9.962, 7.069, 17.439], [4.764, 5.732, 20.461], [7.219, 2.257, 22.736], [11.006, 5.757, 24.121], [1.302, 3.002, 15.412], [0.583, 0.348, 19.849], [8.571, 0.336, 20.757], [8.547, 4.164, 20.768], [9.745, 2.256, 22.542], [2.049, 4.109, 19.154], [2.014, 0.394, 18.448], [8.336, 4.008, 23.025], [4.658, 9.328, 20.392], [9.748, 9.256, 22.541], [1.649, 4.008, 24.546], [7.354, 4.361, 16.939], [9.96, 9.199, 20.377], [1.648, 0.506, 24.552], [6.905, 7.509, 24.551], [7.222, 9.256, 22.733], [5.748, 2.258, 24.123], [3.366, 7.61, 20.869], [5.832, 7.518, 20.777], [7.224, 5.758, 22.738], [5.756, 9.256, 24.123], [1.972, 9.258, 22.737], [4.498, 9.254, 22.542], [3.307, 5.797, 19.092], [9.748, 5.759, 22.539], [3.344, 4.031, 20.865], [3.091, 7.508, 23.025], [3.085, 0.508, 23.026], [10.638, 5.694, 16.092], [0.646, 4.076, 20.569], [1.975, 5.759, 22.731], [0.694, 7.519, 20.742], [10.999, 2.256, 24.125], [8.587, 7.472, 20.913], [8.34, 7.508, 23.026], [1.655, 7.506, 24.548], [6.124, 5.82, 18.87], [2.692, 2.143, 19.246], [4.598, 6.516, 11.988], [0.672, 0.497, 16.69], [8.437, -0.041, 16.875], [4.548, 4.745, 14.824], [10.009, 8.52, 15.937], [0.52, 8.538, 18.431], [10.813, 2.334, 16.467], [1.888, 5.636, 16.091], [1.976, 6.792, 12.196], [8.769, 5.937, 18.862], [7.002, 5.914, 16.314], [4.87, 2.015, 16.968], [5.567, 4.688, 13.41], [9.845, 2.228, 20.261], [0.854, 4.401, 11.608], [6.156, 0.991, 17.105], [4.821, 3.213, 15.537], [7.984, 3.529, 14.5], [5.036, 2.947, 18.384], [2.957, 5.29, 14.578], [0.759, 5.903, 18.742], [9.68, -0.349, 15.876], [3.471, 1.086, 17.044], [5.217, 5.921, 15.874], [7.712, 5.803, 14.86]]}, "notes_on_the_results": {"known_limit": "Where our DFT code holds a lanthanide's 4f shell in the core, it uses pslibrary's PAW files with an added f projector. That projector was set by agreement with VASP, so a repeat in VASP isn't wholly independent. "}, "run_times": ["melt and quench of 2 cells with the learned potential PET-MAD, 64 runs (170 atoms): 2,067 to 5,485 s each on 4 vCPUs (AMD EPYC, Intel Xeon).", "r²SCAN relaxation in our DFT code, 127 runs (170 atoms): 118 to 1,572 s each on 16 vCPUs (AMD EPYC, Intel Xeon).", "HSE06 single point in our DFT code, 4 runs (170 atoms): 917 to 1,765 s each on 16 vCPUs (AMD EPYC, Intel Xeon)."]}